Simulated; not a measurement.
{"formula": "NaGeNbO5", "space_group": "C2/c", "property": "refractive index and optical absorption", "method": {"name": "r²SCAN by independent particles, moved to HSE06's gap, without excitons, local fields, phonons or spin–orbit coupling", "program": "dft", "known_error": "In our tests on 54 crystals with direct gaps over 1.2 eV, it missed the refractive index measured below the gap by 3% on average, while Abbe numbers were about a quarter too high, and absorption near the edge was often only half the measured."}, "notes": ["The onsets share the error of HSE06's gap. In our tests on 35 oxides of early transition metals to which it gave over 4 eV, HSE06's gap was always wider than the measured one, mostly an edge of absorption, by 1.0 eV on average.", "The remaining notes are on the crystal's structure and ground state.", "In a wide-gap oxide of Ti, V, Nb, Ta, Mo or W, the gap in r²SCAN is typically 0 to 15% below the measured edge of absorption, by our tests."], "values": {"refractive_index_at_long_wavelengths": 1.95, "electronic_permittivity": 3.8, "refractive_index_at_589_nm": 2.0, "refractive_index_at_589_nm_by_polarisation": {"perpendicular to the bc plane": 1.95, "along b": 1.95, "along c": 2.09}, "birefringence_at_long_wavelengths": 0.124, "birefringence_at_589_nm": 0.145, "abbe_number": 26, "onset_of_direct_absorption_at_1_per_μm_eV": 4.8, "onset_above_band_gap_eV": 0.32, "onset_of_direct_absorption_at_10_per_μm_eV": 5.13, "direct_absorption_at_589_nm_per_μm": 0, "efficiency_of_an_ideal_solar_cell_0.5_μm_thick_by_direct_absorption_percent": 0.0}, "structure": {"cell": {"a": 6.843, "b": 8.936, "c": 7.411, "beta": 114.81}, "sites": [["Na", "4e", 0, 0.3264, 0.25], ["Ge", "4e", 0, 0.6828, 0.25], ["Nb", "4a", 0, 0, 0], ["O", "4e", 0, 0.0661, 0.25], ["O", "8f", 0.0986, 0.2057, 0.6123], ["O", "8f", 0.1957, 0.4383, 0.9115]], "relaxed_in": "r²SCAN", "starting_structure": "a calculated one from the Alexandria database"}, "ground_state": {"method": "r²SCAN", "program": "dft", "energy_above_hull_meV_per_atom": 0, "magnetic_order": "none"}, "notes_on_the_results": {"notes": ["Every transition is moved up by 1.04 eV, which makes the least direct gap 4.47 eV, as in HSE06. That is also its band gap.", "The transition across r²SCAN's least direct gap, at Γ, is forbidden or nearly so: its Kane energy 2|p|²/m is under 0.01 eV. The first transition at that point whose mean Kane energy is 1 eV or more lies 0.75 eV higher.", "Direct absorption that is under 1 per μm, but can still matter in a thick piece, begins at the least direct gap of 4.47 eV.", "Some polarisation reaches 1 per μm at 4.74 eV, and at 4.95 eV all of them do, a spread of 0.21 eV. The first polarisation lies at 8° from c and the last along b, 90° apart.", "Up to 11 eV, the mean ε₂, smoothed by 0.1 eV, has peaks of 7.5 at 5.8 eV and 2.8 at 8.2 eV."]}, "run_times": {"this_property": ["HSE06 single point with band energies (16 atoms, 30 k-points, bands at 4 k-points): 24 s on 16 vCPUs (Intel Xeon).", "r²SCAN single point with independent-particle optics (16 atoms, 100 k-points, 122 bands, k·p interpolation between the k-points): 91 s on 4 vCPUs (Intel Xeon).", "r²SCAN single point with independent-particle optics (16 atoms, 100 k-points, 1 k-point for the optics, 35 empty bands): 24 s on 4 vCPUs (Intel Xeon).", "Together these used 14 vCPU-minutes."]}}